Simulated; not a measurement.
{"material": "amorphous Al₆₇P₂₅Si₈ oxide", "family": "silicate glasses and oxynitrides", "design": {"base": "Al", "second": "P", "second_percent": 25, "third": "Si", "third_percent": 8, "fourth": null, "fourth_percent": 0, "nitrogen": 0}, "nominal_atomic_percent": {"Al": 24.01, "O": 64.16, "P": 8.96, "Si": 2.87}, "method": "One cell of this glass, which learned potentials quenched from the melt and DFT then relaxed. One cell's values scatter about the glass's. Springs kept the hot anions from pairing. So fast a quench leaves more disorder than a real glass has, and the composition may really crystallise or unmix. VASP then calculated the cells in r²SCAN+rVV10 at one k-point, without spin. A cell counts as relaxed if no force is over 0.15 eV/Å. A learned potential proposes how the ions follow a strain or a field, and directions in which it slides are pinned. That can leave one cell's modulus a fifth too high. The moduli are Voigt's averages, an upper bound. Neighbours are counted within 1.32 times the cation's usual distance to its three nearest anions, and their means are over the cations. The mean bond length averages each kind of bond's median. The formation energy is from the elements' crystals and molecules, whose runs had their own cutoff and k-meshes, with no correction. The electrons' responses are plain r²SCAN's. The spectrum is of independent electrons on a finer mesh, with the empty bands raised by HSE06's shift. Tauc's line is fitted where α is 30,000 to 200,000 per cm, and no gap is given where it ends well below the cells' lowest transitions. The index is at 633 nm, from ε∞ in a finite field, with that spectrum's dispersion.", "check_against_measurements": {"summary": "Against measurements on dense films and bulk glasses of oxides and oxynitrides, this method's mean error, and its root-mean-square error in a change, were: density 1% low and 5% (45 cases); Young's modulus 18% low and 21% (29 cases); index 1% high and 3% (34 cases); dielectric constant κ 3% low and 37% (76 cases); Tauc gap 13% low and 23% (31 cases, and 1 with no value). Over amorphous materials of all sorts, they were 1% high and 2% for 50 bond lengths, and 1% high and 13% for 53 coordination numbers. No formation energy or thermal conductivity was compared.", "properties": {"density": {"bar": "met", "least_change_taken_as_resolved": "12%"}, "Young's modulus": {"bar": "missed, with an error in a change of 21% (23% among films), against a bar of 11% and 64% for predicting no change", "least_change_taken_as_resolved": "26%"}, "refractive index": {"bar": "missed, with an error in a change of 4.1% among films, against a bar of 3.5% and 19% for predicting no change", "least_change_taken_as_resolved": "7%"}, "dielectric constant κ": {"bar": "missed, with an error in a change of 37% (45% among films), against a bar of 15% and 90% for predicting no change", "least_change_taken_as_resolved": "45%"}, "Tauc gap": {"bar": "missed, with an error in a change of 23%, against a bar of 9% and 39% for predicting no change", "least_change_taken_as_resolved": "26%"}, "mean bond length": {"bar": "missed, with an error in a change of 2.7% among films, against a bar of 2% and 22% for predicting no change", "least_change_taken_as_resolved": "4%"}, "mean coordination number": {"bar": "missed, with an error in a change of 13% (15% among films), against a bar of 10% and 69% for predicting no change", "least_change_taken_as_resolved": "17%"}}}, "atoms_in_the_cell": {"Al": 25, "O": 66, "P": 9, "Si": 3}, "density_g_per_cm3": 2.863, "youngs_modulus_gpa": 114.707, "mean_coordination": 4.27, "mean_bond_length_angstrom": 1.715, "formation_energy_ev_per_atom": -2.96, "bulk_modulus_gpa": 88.397, "shear_modulus_gpa": 44.677, "failures": [], "structure_from_the_learned_potential": {"cubic_cell_side_angstrom": 10.655, "positions_angstrom": {"Al": [[3.095, 4.75, 4.48], [4.97, 3.324, 0.922], [8.073, 6.668, 5.852], [5.555, 5.491, 5.372], [5.679, 4.381, 8.821], [3.303, 9.257, 1.696], [5.08, 7.438, 7.85], [8.551, 8.89, 3.692], [9.264, 0.559, 8.052], [7.061, 5.601, 0.693], [9.941, 4.375, 0.06], [8.205, 9.702, 0.802], [8.858, 3.793, 2.656], [6.465, 1.753, 6.712], [3.172, 9.926, 4.657], [5.966, 8.741, 5.672], [3.899, 10.251, 7.582], [6.622, 10.093, 8.705], [2.683, 4.175, 9.533], [1.908, 1.4, 0.402], [1.543, 1.601, 8.092], [5.747, 9.914, 2.714], [4.272, 3.029, 7.009], [2.029, 7.315, 8.512], [10.013, 2.871, 6.341]], "O": [[9.299, 10.371, 6.487], [2.209, 5.716, 9.12], [3.521, 8.229, 8.132], [8.597, 4.757, 1.186], [5.844, 2.479, 4.999], [6.173, 6.342, 1.943], [2.332, 2.563, 6.743], [7.512, 0.888, 8.158], [2.944, 10.624, 0.386], [1.56, 8.998, 2.028], [1.887, 2.485, 9.617], [10.174, 10.222, 9.152], [7.387, 9.435, 10.027], [0.689, 6.891, 3.158], [7.748, 8.302, 5.225], [7.478, 9.301, 2.328], [2.35, 4.838, 2.802], [9.922, 6.549, 5.258], [4.239, 4.445, 5.915], [4.735, 1.295, 7.074], [2.162, 0.63, 5.103], [0.921, 4.508, 0.755], [4.828, 1.762, 0.253], [5.48, 6.058, 8.735], [5.125, 9.78, 1.029], [2.11, 2.507, 1.761], [10.343, 9.074, 3.686], [4.509, 5.881, 3.917], [7.252, 5.366, 5.109], [3.886, 10.189, 3.105], [4.328, 9.607, 5.902], [2.309, 0.106, 8.035], [9.637, 2.678, 10.337], [1.122, 8.343, 9.723], [5.572, 8.36, 3.747], [6.132, 4.237, 10.608], [8.506, 0.794, 0.884], [5.161, 3.224, 2.654], [3.378, 4.219, 0.604], [1.714, 5.387, 5.315], [5.456, 7.054, 6.156], [9.772, 8.837, 0.547], [8.828, 7.081, 3.105], [8.22, 6.351, 7.59], [8.478, 1.987, 5.859], [9.478, 7.928, 8.873], [7.726, 6.616, 10.074], [9.782, 5.465, 9.369], [9.898, 2.506, 2.123], [6.216, 3.375, 7.471], [9.984, 4.828, 3.497], [4.065, 3.636, 8.67], [0.468, 2.417, 5.059], [6.882, 0.149, 5.751], [6.163, 0.951, 3.013], [0.318, 0.797, 0.692], [8.691, 0.089, 4.066], [10.309, 4.508, 6.747], [6.169, 8.884, 7.543], [2.867, 2.926, 4.371], [10.459, 1.843, 7.731], [2.024, 8.578, 4.456], [7.501, 3.029, 3.268], [0.847, 6.992, 7.249], [3.83, 7.599, 1.929], [4.909, 10.45, 9.154]], "P": [[6.14, 2.379, 3.523], [1.953, 2.12, 5.235], [8.39, 0.423, 5.481], [10.37, 8.86, 9.806], [9.98, 6.321, 3.684], [1.011, 8.476, 3.331], [2.122, 4.025, 1.594], [8.767, 6.546, 8.982], [9.732, 1.664, 0.856]], "Si": [[5.018, 7.033, 2.837], [0.542, 5.779, 6.29], [4.546, 0.229, 0.006]]}}, "structure_relaxed_by_dft": {"cubic_cell_side_angstrom": 10.669, "positions_angstrom": {"Al": [[3.103, 4.763, 4.48], [4.977, 3.33, 0.932], [8.088, 6.678, 5.863], [5.561, 5.506, 5.383], [5.692, 4.38, 8.832], [3.308, 9.265, 1.692], [5.081, 7.447, 7.854], [8.558, 8.902, 3.695], [9.285, 0.545, 8.063], [7.071, 5.607, 0.691], [9.96, 4.391, 0.064], [8.216, 9.718, 0.805], [8.861, 3.803, 2.661], [6.484, 1.749, 6.72], [3.173, 9.94, 4.661], [5.975, 8.767, 5.683], [3.905, 10.267, 7.588], [6.626, 10.095, 8.726], [2.691, 4.182, 9.538], [1.909, 1.407, 0.403], [1.548, 1.605, 8.102], [5.751, 9.928, 2.714], [4.287, 3.028, 7.011], [2.032, 7.324, 8.527], [10.017, 2.87, 6.351]], "O": [[9.314, 10.376, 6.497], [2.202, 5.723, 9.14], [3.523, 8.234, 8.14], [8.605, 4.765, 1.185], [5.864, 2.47, 5.009], [6.182, 6.343, 1.945], [2.339, 2.559, 6.746], [7.529, 0.865, 8.169], [2.947, 10.645, 0.389], [1.567, 8.998, 2.021], [1.891, 2.494, 9.627], [10.192, 10.222, 9.161], [7.391, 9.444, 10.05], [0.681, 6.909, 3.171], [7.759, 8.312, 5.235], [7.489, 9.323, 2.333], [2.372, 4.849, 2.798], [9.935, 6.552, 5.267], [4.253, 4.442, 5.911], [4.75, 1.296, 7.083], [2.179, 0.646, 5.085], [0.916, 4.521, 0.776], [4.833, 1.771, 0.254], [5.497, 6.055, 8.715], [5.129, 9.798, 1.028], [2.11, 2.52, 1.759], [10.349, 9.095, 3.657], [4.519, 5.892, 3.924], [7.26, 5.378, 5.121], [3.891, 10.187, 3.107], [4.332, 9.628, 5.906], [2.316, 0.112, 8.043], [9.654, 2.691, 10.36], [1.12, 8.344, 9.74], [5.587, 8.372, 3.75], [6.134, 4.245, 10.622], [8.525, 0.794, 0.878], [5.164, 3.216, 2.665], [3.381, 4.216, 0.598], [1.723, 5.412, 5.319], [5.452, 7.076, 6.155], [9.785, 8.855, 0.55], [8.837, 7.093, 3.12], [8.242, 6.38, 7.596], [8.482, 1.972, 5.878], [9.493, 7.928, 8.905], [7.732, 6.615, 10.081], [9.78, 5.462, 9.376], [9.895, 2.507, 2.134], [6.237, 3.364, 7.494], [9.993, 4.844, 3.491], [4.071, 3.646, 8.669], [0.465, 2.41, 5.079], [6.89, 0.131, 5.764], [6.16, 0.947, 3.03], [0.319, 0.812, 0.697], [8.696, 0.086, 4.082], [10.33, 4.509, 6.75], [6.165, 8.896, 7.558], [2.847, 2.946, 4.37], [10.475, 1.837, 7.738], [2.008, 8.607, 4.455], [7.508, 3.021, 3.266], [0.846, 7.008, 7.261], [3.841, 7.611, 1.928], [4.912, 10.465, 9.164]], "P": [[6.149, 2.376, 3.533], [1.954, 2.128, 5.24], [8.397, 0.408, 5.496], [10.386, 8.866, 9.824], [9.989, 6.334, 3.693], [1.006, 8.495, 3.322], [2.128, 4.038, 1.595], [8.776, 6.551, 8.993], [9.744, 1.673, 0.863]], "Si": [[5.03, 7.043, 2.839], [0.549, 5.79, 6.3], [4.55, 0.235, 0.002]]}}, "run_times": ["melt and quench on the learned potential PET-MAD-S 1.6 (with VASP's single points, to correct its pressure), 6 runs (98 to 103 atoms): 5,838 to 14,117 s each on 4 vCPUs (AMD EPYC).", "r²SCAN+rVV10 relaxation in VASP, 6 runs (98 to 103 atoms): 245 to 427 s each on 16 vCPUs (AMD EPYC, Intel Xeon).", "r²SCAN response to a field in VASP, 4 runs (98 to 103 atoms): 1,144 to 2,080 s each on 16 vCPUs (AMD EPYC).", "r²SCAN+rVV10 force constants in VASP, 4 runs (98 to 103 atoms): 363 to 634 s each on 16 vCPUs (AMD EPYC, Intel Xeon).", "r²SCAN+rVV10 elastic constants in VASP, 6 runs (98 to 103 atoms): 740 to 1,121 s each on 16 vCPUs (AMD EPYC).", "HSE06 levels in VASP, 4 runs (98 to 103 atoms): 85 to 112 s each on 16 vCPUs (AMD EPYC, Intel Xeon).", "r²SCAN optical spectrum in VASP, 4 runs (98 to 103 atoms): 287 to 787 s each on 16 vCPUs (AMD EPYC, Intel Xeon).", "r²SCAN response to a field in VASP (again, by damped steps, as the Born charges had missed their sum rule) (98 atoms): 1,720 s on 16 vCPUs (AMD EPYC)."]}